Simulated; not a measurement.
{"property": "formation energy and charge levels of a defect in a 2D semiconductor or insulator", "host": "monolayer MoS₂ (2H)", "formula": "MoS2", "defect": "Ru on a site of S", "symbol": "Ru_S", "series": ["Atoms on a site of S, in monolayer MoS₂, with what is put in changing", "Monolayers with Ru on the site of an anion, with the host changing"], "method": "Plane-wave PAW DFT in our DFT code, on a free-standing monolayer that repeats only in its plane, with no symmetry and no vibrations. r²SCAN+rVV10 made 83 rough relaxations in a cell of 48 sites at one k-point, from different sites, remade bonds, random moves and net spins, and from the lowest neutral shapes among 120 relaxations in the learned potential PET-MAD and in another. r²SCAN+rVV10 relaxed the lowest few at each charge in the main cell of 108 sites at Γ, and HSE06, which has no dispersion here, relaxed the lowest few of those, and each charge's shape at the next. r²SCAN+rVV10 also tried HSE06's lowest. rev-vdW-DF2 relaxed only r²SCAN+rVV10's lowest, or failing that HSE06's. Each of these three functionals has its own lattice, which is held. Forces were brought under 0.025 eV/Å. The charges from −2 to +2 were tried. The screened hybrid is a single point on HSE06's structure. It is r²SCAN with a share of exact exchange that follows the sheet's calculated screening, from 6% at short range to 100% at long range. Spin–orbit coupling is only in the values that name it, which are single points with any moment along the normal. Each listed charge's lowest state in the main cell was tested by our DFT code's search for lower electronic states. A charged cell is corrected to a lone defect by our own form of the dielectric-slab correction (after Komsa and others, Phys. Rev. X 4, 031044), with r²SCAN+rVV10's static polarisabilities and the far atoms' potentials.", "lab_check_and_known_error": "This kind missed its lab check for levels, sites and ionisation energies, and passed it for the type of doping. The levels were measured by tunnelling in Mo and W dichalcogenides on substrates, while these sheets are free, and are themselves uncertain by 0.1 to 0.35 eV. With spin–orbit shifts added, HSE06's one-electron levels missed 21 measured depths by 0.30 eV on average (14% of the gap, against a mark of 10%), mostly by being shallower, and ordered 87% of clearly different pairs rightly. Its charge transition levels missed 12 by 0.29 eV (15%), the screened hybrid's by 0.27 (14%), and both ordered only 55% rightly. HSE06 had the measured type of doping in 24 of 26 cases, and the site, shape or spin in 10 of 14, some of them measured on thicker crystals, and two hosts' ionisation energies missed by 3% on average. Before doubtful measurements were set aside those were 25 of 29, 10 of 15 and, for three hosts, 6%. No formation energy was checked against a measurement. In r²SCAN+rVV10, and mostly in Mo and W dichalcogenides, a cell about twice as large moved formation energies and levels by 0.02 eV on average (under 1% of the mean energy or gap), though a shallow carrier's can move by 0.2. In that functional VASP repeated 49 formation energies to 0.02 eV on average (0.7% of their mean size), and 99 levels to under 0.01 eV (0.3% of the gap). In 59 cases from across this kind, a search with three times the starts found an HSE06 state that was over 0.1 eV lower (4% of a typical gap) at 10 of 195 charges, by up to 0.85 eV, though at none in a Mo or W dichalcogenide.", "definitions": "A defect counts as named while its guests stay near their sites and no other atom leaves its own by most of a bond. Other defects of the same atoms, such as swaps, weren't searched in full. Charge transition levels are thermodynamic, between the lowest shapes and spins found at each charge, and include the weakly screened energy of charging a sheet in vacuum. Of the band gaps, only the screened hybrid's and G₀W₀'s have that energy too, so a level just beyond another method's edge (a negative depth) can be inside a free sheet's gap. The screened hybrid's depths can be a few tenths of an eV too large, as its gap is mostly wider than G₀W₀'s and lacks spin–orbit coupling. A substrate or a dielectric would narrow the gap, and make donors and acceptors shallower. A carrier spreads over the cell if its mean weight on the outer half of the atoms is over 60% of that on all. A charge that is only such a carrier isn't counted, and a method that doesn't hold a charge has no value for its levels. A defect that is positive at mid-gap acts as a donor, and one that is negative as an acceptor, while a neutral one may still be a deep trap. There two charges are given where a level lies within 0.1 eV, and a neutral defect's spread carrier counts as given up. The screening length is 2π times the in-plane polarisability. One-electron levels are Kohn–Sham eigenvalues above that method's valence band, aligned by the far atoms with no charge correction. They're among the ten bands on either side of the last filled one, less those that spread over the cell. Without spin or spin–orbit coupling each holds two electrons. HSE06's solid reservoirs have r²SCAN+rVV10's cells, which are scaled to its own minimum unless they hold layers, chains or molecules. In a limit that is rich in one of the host's elements, the monolayer sets the other's, and no further compound is considered. A method in which the monolayer is unstable against its elements has no such limits. Heights count from the bent sheet, and nearest atoms are in Å from the defect's middle, with z along the normal. Moments are Hirshfeld's. A small v is a vacancy.", "notes": ["HSE06 suits metals poorly, so its formation energies that rest on metallic Ru are less sure, though the levels don't rest on that. In HSE06, r²SCAN+rVV10 and rev-vdW-DF2 that metal has a cohesion of about 5.3, 6.7 and 7.2 eV an atom.", "At the charge +2, HSE06 didn't hold a further hole at the defect.", "In HSE06 the level to the charge -2 lies well inside the conduction band, and isn't listed.", "In HSE06 the charge -1 is stable over less than 0.15 eV, which is within the method's error."], "host_values": {"lattice_constants_Å": {"HSE06": [3.15], "r²SCAN+rVV10": [3.172], "rev-vdW-DF2": [3.17]}, "bonds_in_HSE06_Å": {"Mo–S": [2.39]}, "band_gap_eV": {"HSE06": 2.22, "screened hybrid": 2.75, "r²SCAN+rVV10": 1.77, "rev-vdW-DF2": 1.73, "r²SCAN+rVV10 with spin–orbit coupling": 1.73, "G₀W₀ from r²SCAN, on HSE06's structure": 2.49}, "valence_band_from_the_vacuum_eV": {"HSE06": -6.38, "screened hybrid": -6.66, "r²SCAN+rVV10": -6.16, "rev-vdW-DF2": -6.16, "r²SCAN+rVV10 with spin–orbit coupling": -6.12}, "static_screening_length_in_r²SCAN+rVV10_Å": 42.2, "formation_energy_eV_per_formula_unit": {"HSE06": -2.92, "r²SCAN+rVV10": -2.78, "rev-vdW-DF2": -2.68}}, "formation_energy_when_neutral_eV": {"from hcp Ru and α-S": {"HSE06": 4.18, "r²SCAN+rVV10": 4.77, "rev-vdW-DF2": 5.01}, "on the two limits": "They are lower bounds, since a guest's own compounds with the host's elements may form first, which can raise them by several eV.", "Mo-rich, with Ru from hcp Ru": {"HSE06": 2.72, "r²SCAN+rVV10": 3.39, "rev-vdW-DF2": 3.67}, "S-rich, with Ru from hcp Ru": {"HSE06": 4.18, "r²SCAN+rVV10": 4.77, "rev-vdW-DF2": 5.01}}, "charge_with_the_Fermi_level_at_mid_gap": {"HSE06": "0", "screened hybrid": "0", "r²SCAN+rVV10": "0", "rev-vdW-DF2": "0"}, "charges_stable_within_the_gap": {"HSE06": [1, 0, -1], "screened hybrid": [1, 0, -1]}, "charge_transition_levels": [{"transition": "(+1/0)", "from_the_vacuum_eV": {"HSE06": -5.91, "screened hybrid": -5.92, "r²SCAN+rVV10": -5.93, "rev-vdW-DF2": -6.01, "r²SCAN+rVV10 with spin–orbit coupling": -5.93}, "above_the_valence_band_eV": {"HSE06": 0.46, "screened hybrid": 0.73, "r²SCAN+rVV10": 0.23, "rev-vdW-DF2": 0.15, "r²SCAN+rVV10 with spin–orbit coupling": 0.19}, "below_the_conduction_band_eV": {"HSE06": 1.76, "screened hybrid": 2.02, "r²SCAN+rVV10": 1.54, "rev-vdW-DF2": 1.57, "r²SCAN+rVV10 with spin–orbit coupling": 1.54}}, {"transition": "(0/-1)", "from_the_vacuum_eV": {"HSE06": -4.18, "screened hybrid": -4.19, "r²SCAN+rVV10": -4.3, "rev-vdW-DF2": -4.6, "r²SCAN+rVV10 with spin–orbit coupling": -4.3}, "above_the_valence_band_eV": {"HSE06": 2.19, "screened hybrid": 2.47, "r²SCAN+rVV10": 1.86, "rev-vdW-DF2": 1.56, "r²SCAN+rVV10 with spin–orbit coupling": 1.82}, "below_the_conduction_band_eV": {"HSE06": 0.03, "screened hybrid": 0.28, "r²SCAN+rVV10": -0.09, "rev-vdW-DF2": 0.17, "r²SCAN+rVV10 with spin–orbit coupling": -0.09}}], "agreement_of_the_methods": "HSE06, r²SCAN+rVV10 and rev-vdW-DF2 agree on the sign of the formation energy from the elements, and span 0.83 eV, or 17% of the largest. HSE06, screened hybrid, r²SCAN+rVV10 and rev-vdW-DF2 agree on its charge at mid-gap. From the vacuum, the 4 functionals' (+1/0) levels span 0.10 eV, or 5% of HSE06's gap. From the vacuum, the 4 functionals' (0/-1) levels span 0.42 eV, or 19% of HSE06's gap.", "states": [{"charge": 1, "method": "HSE06", "net_spin_μB": 3, "structure": "One Ru lies 0.37 Å outwards from a site of S, with 3 Mo at 2.66 Å.", "largest_moments_μB": ["Ru 2.64"], "Bader_charges_e": ["Ru +0.32"], "one_electron_levels_in_the_gap_eV": {"HSE06": ["1.77 (×2): up, empty, 61% on Mo, 26% on S, 13% on Ru", "1.40 (×2): down, empty, 69% on Ru, 17% on Mo, 14% on S", "1.72: down, empty, 65% on Ru, 21% on Mo, 14% on S", "1.95 (×2): down, empty, 59% on Mo, 22% on S, 19% on Ru"], "r²SCAN+rVV10 with spin–orbit coupling": ["0.50: empty", "0.67: empty", "1.02: empty", "1.31 (×2): empty", "1.50 (×2): empty"]}, "charge_correction_eV": 0.83, "nearest_atoms": ["Ru 0.00 0.00 1.84", "Mo -1.56 0.89 -0.13", "Mo -0.01 -1.79 -0.13", "Mo 1.54 0.90 -0.13", "S 1.54 -2.65 1.49", "S 3.06 -0.01 1.49", "S -1.53 2.66 1.49", "S 1.52 2.66 1.49", "S -3.07 -0.01 1.49", "S -1.55 -2.65 1.49", "S -0.01 0.00 -1.69"]}, {"charge": 0, "method": "HSE06", "net_spin_μB": 2, "structure": "One Ru lies 0.35 Å outwards from a site of S, with 3 Mo at 2.65 (×2) and 2.67 Å.", "largest_moments_μB": ["Ru 2.01", "Mo -0.06", "Mo -0.05"], "Bader_charges_e": ["Ru +0.13"], "one_electron_levels_in_the_gap_eV": {"HSE06": ["2.15 (×2): up, empty, 67% on Mo, 23% on S, 10% on Ru", "0.28: down, filled, 63% on Ru, 22% on Mo, 15% on S"], "r²SCAN+rVV10 with spin–orbit coupling": ["0.04: filled", "0.58: filled", "1.59: empty", "1.63: empty", "1.66 (×2): empty"]}, "nearest_atoms": ["Ru 0.00 0.00 1.83", "Mo -1.58 0.92 -0.12", "Mo -0.03 -1.77 -0.12", "Mo 1.53 0.92 -0.13", "S 3.02 0.01 1.49", "S 1.51 -2.63 1.48", "S -3.08 0.01 1.49", "S -1.55 2.68 1.48", "S 1.50 2.69 1.48", "S -1.57 -2.64 1.47", "S -0.03 0.02 -1.67"]}, {"charge": -1, "method": "HSE06", "net_spin_μB": 1, "structure": "One Ru lies 0.29 Å outwards from a site of S, with 3 Mo at 2.57 and 2.65 (×2) Å.", "largest_moments_μB": ["Ru 1.32", "Mo -0.16", "Mo -0.16", "Mo -0.10", "Mo 0.06"], "Bader_charges_e": ["Ru -0.01"], "one_electron_levels_in_the_gap_eV": {"HSE06": ["0.05: up, filled, 49% on Mo, 28% on S, 23% on Ru", "0.45: up, filled, 58% on Ru, 26% on Mo, 16% on S", "0.69: up, filled, 53% on Ru, 29% on Mo, 18% on S", "0.15 (×2): down, filled, 66% on Mo, 26% on S, 10% on Ru", "0.95: down, filled, 64% on Ru, 21% on Mo, 15% on S", "1.13: down, filled, 64% on Ru, 22% on Mo, 14% on S"], "r²SCAN+rVV10 with spin–orbit coupling": ["0.28: filled", "0.73: filled", "0.88: filled", "1.10: filled", "1.29: filled"]}, "charge_correction_eV": 0.72, "nearest_atoms": ["Ru 0.00 0.00 1.76", "Mo 0.00 -1.76 -0.12", "Mo -1.59 0.94 -0.12", "Mo 1.59 0.94 -0.12", "S -1.54 -2.60 1.47", "S 1.54 -2.60 1.47", "S -1.54 2.69 1.48", "S 1.54 2.69 1.48", "S -3.07 0.04 1.48", "S 3.08 0.04 1.48", "S 0.00 0.05 -1.64"], "next_states_found": [{"higher_by_eV": {"HSE06": 0.11}, "net_spin_μB": 3, "structure": "One Ru lies 0.35 Å outwards from a site of S, with 3 Mo at 2.61, 2.69 and 2.72 Å."}]}], "run_times": ["r²SCAN+rVV10 single point in our DFT code (48 atoms): 16 s on 4 vCPUs (AMD EPYC).", "r²SCAN+rVV10 rough relaxations of the search, up to eight in turn, in our DFT code, 19 runs (48 atoms): 168 to 4,064 s each on 4 vCPUs (AMD EPYC, Intel Xeon).", "relaxations with a learned potential, and not DFT (48 atoms): 12 s on one shared H100.", "relaxations with the learned potential PET-MAD, and not DFT (48 atoms): 72 s on 16 vCPUs (Intel Xeon).", "r²SCAN+rVV10 single point in our DFT code, 6 runs (108 atoms): 25 to 163 s each on 16 vCPUs (AMD EPYC, Intel Xeon).", "r²SCAN+rVV10 relaxation in our DFT code, 13 runs (108 atoms): 59 to 442 s each on 16 vCPUs (AMD EPYC, AMD EPYC 9755, Intel Xeon).", "HSE06 single point in our DFT code (108 atoms): 13 s on one H200.", "HSE06 relaxation in our DFT code, 8 runs (108 atoms): 13 to 34 s each on one H100.", "HSE06 search for a lower electronic state in our DFT code, 4 runs (108 atoms): 26 to 112 s each on one H100.", "r²SCAN+rVV10 search for a lower electronic state in our DFT code, 4 runs (108 atoms): 121 to 1,680 s each on 16 vCPUs (AMD EPYC, Intel Xeon).", "screened hybrid single point in our DFT code (108 atoms): 22 s on one H200.", "screened hybrid single point with a search for a lower electronic state in our DFT code, 4 runs (108 atoms): 50 to 131 s each on one H100.", "rev-vdW-DF2 single point in our DFT code (108 atoms): 21 s on 16 vCPUs (AMD EPYC).", "rev-vdW-DF2 relaxation with a search for a lower electronic state in our DFT code, 4 runs (108 atoms): 44 to 694 s each on 16 vCPUs (AMD EPYC, Intel Xeon).", "r²SCAN+rVV10 spin–orbit single point in our DFT code (108 atoms): 10 s on one H200.", "r²SCAN+rVV10 spin–orbit single point with a search for a lower electronic state in our DFT code, 4 runs (108 atoms): 17 to 73 s each on one H100."]}